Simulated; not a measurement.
{"formula": "HoPt2", "space_group": "Fd-3m", "property": "surface energy and work function", "of": {"face": "(1 0 0)", "termination": "half a plane of Ho, with 2 Pt at 0.95 Å beneath it as cut"}, "method": {"name": "r²SCAN on a slab", "program": "our DFT code", "known_error": "In our r²SCAN tests, work functions were 0.2 eV too low on average and up to 0.7 (37 faces of 16 crystals), and five elements' mean surface energies within 21% of measurement; compounds' are untested."}, "notes": ["The surface stress is rough: in our test on one face of a metal, it went from 0.8 to 1.9 N/m with the mesh and the thickness.", "The cut leaves half of one plane on each side, and a face that ends in a whole plane can have very different values.", "The cut breaks 34.5 Ho–Pt (3.16 Å), 13.8 Pt–Pt (2.69 Å) and 6.9 Ho–Ho (3.30 Å) bonds per nm², for the two new faces together.", "The slab is bare and stoichiometric. A learned potential (PET-OMat) chose its cut and starting positions, from which r²SCAN relaxed it, with its middle held. A reconstruction may have been missed, and no other thickness was tried.", "The values leave out spin–orbit coupling.", "The remaining notes are on the crystal's structure and ground state.", "A real form can lie above another if it is made at high pressure or temperature. DFT can also misrank two forms, as r²SCAN puts rutile above anatase, and hcp Co above bcc.", "Ho is calculated as trivalent, with its 4f electrons held in the core, so their moment and levels are left out. Its PAW file is pslibrary's, regenerated with an added f projector that was set by agreement with VASP.", "The ground state's values with spin–orbit coupling are our DFT code's without it, plus the changes that VASP finds in r²SCAN, since our DFT code can't add it with our PAW files that hold 4f electrons in the core."], "values": {"surface_energy_J_per_m2": 1.6, "work_function_eV": 3.67, "tensile_surface_stress_averaged_over_directions_N_per_m": 1.5, "outer_atoms_move_out_from_slab_middle_A": {"Ho": -0.23}}, "structure": {"origin_choice": 2, "cell": {"a": 7.614}, "sites": [["Ho", "8a", 0.125, 0.125, 0.125], ["Pt", "16d", 0.5, 0.5, 0.5]], "relaxed_in": "r²SCAN", "starting_structure": "a measured one from the Crystallography Open Database", "slab": {"atoms": 48, "thickness_A": 15.2, "surface_cell": {"a": 7.61, "b": 7.61, "gamma": 90.0}}}, "ground_state": {"method": "r²SCAN", "program": "our DFT code", "energy_above_hull_meV_per_atom": 61, "magnetic_order_without_4f_moments": "none"}, "notes_on_the_results": {"notes": ["The remaining notes are on the crystal's structure and ground state.", "The crystal lies 61 meV per atom above another structure of this formula, one built by analogy in space group Cmcm."]}, "run_times": {"this_property": ["The learned potential PET-OMat, first guess at the structure, which DFT may not use (6 atoms): 6 s on 4 vCPUs (AMD EPYC).", "The learned potential PET-OMat, screening and relaxations of candidate slabs, 3 runs (at most 112 atoms): from 64 s (1 face) to 4.8 min (7 faces) on 16 vCPUs, summing to 7.8 min.", "Our DFT code, r²SCAN relaxation in a fixed cell, 6 runs (cell with vacuum): from 32 s (24 atoms, 49 k-points, 5 steps) to 4.9 min (48 atoms, 28 k-points, 9 steps) on 16 vCPUs (Intel Xeon), summing to 11 min.", "Our DFT code, r²SCAN single point, 8 runs: from 33 s (12 atoms, 1,152 k-points) to 4.7 min (48 atoms, 66 k-points, cell with vacuum) on 16 vCPUs (Intel Xeon), summing to 14 min.", "Our DFT code, r²SCAN single point, 2 runs (6 atoms): 62 s (1,815 k-points) and 3.7 min (2,200 k-points) on 4 vCPUs (Intel Xeon).", "Together these used 9.1 vCPU-hours.", "These runs were for 6 cuts of its faces together."]}}